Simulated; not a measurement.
{"formula": "Cu2MgSiTe3S", "space_group": "Cm", "property": "point defect", "of": {"defect": "Co on Mg's site"}, "method": {"name": "r²SCAN+rVV10 supercell at one k-point, searched from several starting structures in PBEsol, corrected for its size, and set against HSE06's band edges", "program": "VASP 6.6.1, with our DFT code for the band edges and the permittivity, and pydefect 0.10.1 for the correction", "known_error": "Twenty-nine levels of Ti to Cu, nearly all in tetrahedral semiconductors, were 0.2 eV from measured ones on average, but both in gaps of over 3.5 eV were 0.8 too high; formation energies were 0.5 eV off for Schottky and Frenkel pairs, nearly all in halides, and a like calculation of neutral oxygen vacancies was 0.8 eV off."}, "notes": ["Charges from +3 to −3 were calculated, in a supercell of 48 atoms whose images lie 10.9 Å apart. There, at one mean-value k-point, away from Γ, VASP relaxed 36 defect structures with PBEsol, and then, with r²SCAN+rVV10, the best at each charge that the defect held. A relaxation stops, often at its first step in the second functional, once it is predicted to gain under 4 meV more in the first or 8 meV in the second, and that gain is counted. One that runs out of steps may have up to 50 meV left. The size correction (after Kumagai and Oba) uses a static permittivity of 9.8 to 10.7 by axis.", "Where Co has a partly filled d or f shell, its levels are less sure, since r²SCAN misplaces such a shell.", "The remaining notes are on the crystal's structure and ground state.", "r²SCAN+rVV10 puts Cu's and Ag's filled d levels too high, so such a compound's gap is typically 0.6 to 1.1 eV too narrow, and can close."], "caution": "Some of these results are doubtful; see the notes after them.", "values": {"host_band_gap_eV": 1.72, "stable_charges": [0, -1], "transition_levels": [{"charges": "0/-1", "above_valence_band_eV": 0.99, "below_conduction_band_eV": 0.73}], "formation_energy_with_fermi_level_at_valence_band_top_eV": {"+1": 1.47, "0": 1.16, "-1": 2.15, "-2": 4.34, "-3": 6.57}, "formation_energy_with_fermi_level_in_mid_gap_eV": 1.16, "growth_for_these_energies": {"favours_the_defect": "most", "chemical_potentials_from_elements_at_0_K_eV": {"Co": -1.21, "Mg": -2.12}, "in_equilibrium_with": ["the phases into which the crystal would decompose, in its place", "solid Cu₄Si from our own calculations", "solid MgS from the Materials Project", "solid Si₂Te₃ from our own calculations", "solid Cu₃SiTe₄ from Alexandria", "solid CoSi₂ from the Materials Project", "solid Mg₂SiS₄ from the Materials Project"]}, "unpaired_electrons": {"0": 3, "-1": 2}, "capture_of_a_carrier": {"charge_before": -1, "captures": "hole", "zero_phonon_line_eV": 0.99, "relaxation_energy_eV": 0.15, "mean_phonon_energy_meV": 27, "huang_rhys_factor": 5.3, "classical_barrier_to_nonradiative_capture_eV": 1.23, "emission_peak_if_radiative_eV": 0.85, "emission_width_at_300_K_eV": 0.21}}, "structure": {"cell": {"a": 8.384, "b": 8.391, "c": 6.968, "beta": 125.8}, "sites": [["Cu", "4b", 0, 0.225, 0], ["Mg", "2a", 0.4545, 0, 0.4455], ["Si", "2a", 0.0048, 0, 0.4664], ["Te", "2a", 0.6314, 0, 0.2041], ["Te", "4b", 0.1253, 0.2365, 0.7413], ["S", "2a", 0.0916, 0, 0.2256]], "relaxed_in": "r²SCAN+rVV10", "starting_structure": "a calculated one from the Open Quantum Materials Database"}, "ground_state": {"method": "r²SCAN+rVV10", "program": "our DFT code", "energy_above_hull_meV_per_atom": 87, "magnetic_order": "none"}, "notes_on_the_results": {"notes": ["Aligned by the mean electrostatic potential, HSE06's valence-band top lies 0.47 eV below r²SCAN+rVV10's, and its conduction-band bottom 0.07 eV above r²SCAN+rVV10's, whose gap is 1.18 eV with the supercell's settings. These values leave out spin–orbit coupling, which narrows the ground state's gap by 0.08 eV. Unless it is said below, a deep level stays put while those edges move, so its depth changes by that edge's shift.", "No positive state was found to be stable in the gap (though the crossing (+1/0) lies only 0.31 eV inside the valence band).", "At a charge of 0, with three unpaired electrons and 84% of the atoms' spin on one Co, it has 1 S at 2.33 Å and 3 Te at 2.60 to 2.65 Å, where Mg had 1 S at 2.48 Å and 3 Te at 2.78 to 2.82 Å. At a charge of −1, with two unpaired electrons and 94% of the atoms' spin on one Co, it has 1 S at 2.28 Å and 3 Te at 2.63 Å, where Mg had 1 S at 2.48 Å and 3 Te at 2.78 to 2.82 Å.", "These energies put the crystal 87 meV per atom above its competing phases of other formulas, so it is taken as level with them, which narrows the chemical potentials' range or fixes them.", "At a charge of −1 the defect can capture a hole from the valence-band top, which frees 0.99 eV. The atoms then move, by 2.3 amu^½ Å in mass-weighted distance, and give 0.15 eV to phonons, so the emission peaks at 0.85 eV. Of that relaxation, 0.03 eV is the correction for the cell's size, mostly for the ions' polarisation beyond it. The motion and its forces are only those within the cell. By the forces that set off that motion, the phonons' mean energy is 27 meV, and so the Huang–Rhys factor is 5.3. That makes the band 0.15 eV wide at half its height in the cold, and 0.21 eV at 300 K. The two states' parabolas cross 1.2 eV up, which is the classical barrier to capture without light. Any error in HSE06's gap passes into these energies. Stiff modes rule the phonons' mean energy, so the Huang–Rhys factor is a lower bound. This isn't the light of a transition within Co's own d or f shells, which wasn't calculated. In our tests in GaN, this method's emission peaks were 0.15 to 0.9 eV too low.", "With the Fermi level at the valence-band top, the formation energy is 3.04 eV at a charge of +3. By these runs that charge is never stable, and in a larger cell the defect may not keep it.", "No growth is in equilibrium with so unstable a crystal. Its own atoms' chemical potentials are on average 0.09 eV higher than those that are used, and one element's may be many times that, which would shift the formation energies, but not the levels.", "At a charge of +1, −2 and −3, where it isn't stable, the last carriers may be the band's own, which only so small a cell holds near the defect. Only the nearest neighbours are listed, so longer bonds may be left out."]}, "run_times": {"this_property": ["Our DFT code, r²SCAN single point, 2 runs (8 atoms): 10 s (60 k-points) and 24 s (200 k-points) on 4 vCPUs (AMD EPYC).", "Our DFT code, r²SCAN single point with band energies, 2 runs (8 atoms, 60 k-points): 10 s (bands at 21 k-points) and 30 s (bands at 106 k-points) on 4 vCPUs (AMD EPYC).", "Our DFT code, HSE06 single point with band energies (8 atoms, 75 k-points, bands at 5 k-points): 2.0 min on 16 vCPUs (AMD EPYC).", "Our DFT code, r²SCAN single point with band energies (8 atoms, 100 k-points, bands at 4 k-points): 13 s on 4 vCPUs (AMD EPYC).", "Our DFT code, r²SCAN DFPT Γ-point phonons, permittivity and Born charges with their ground state (8 atoms, 120 k-points, further k-points of its own for the field's response): 71 s on 16 vCPUs (AMD EPYC).", "pydefect, finite-size charge corrections, 40 runs: 2 to 3 s each on 4 vCPUs (AMD EPYC), summing to 87 s.", "Its runs, timed or not, include those on the perfect crystal, and any on an element, but not those behind its hull of competing phases."]}}